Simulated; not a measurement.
{"material": "amorphous SiO₂/largely crystalline HfO₂ with an oxide layer of 75% Pa and 25% Eu", "family": "dipole layers between amorphous silica and largely crystalline hafnia", "design": {"dopant": "Pa", "codopant": "Eu", "share": 25}, "added_cations_1e14_per_cm2": {"Eu": 1.81, "Pa": 5.44}, "method": "Learned potentials made this structure. NEP89 quenched the two films, and PET-MAD relaxed them, and then, with every mass set to 25 u, melted the middle of the stack at 5000 K, held it at 3200 K for 4.5 ps, cooled it to 1400 K in 9 ps and then to 100 K, and relaxed it. r²SCAN in VASP at 420 eV (PAW, Γ point, dipole correction) then relaxed it for up to 12 steps, towards 0.12 eV/Å. Atoms tagged 0 stayed where the potentials put them, and those tagged 2 moved as one body. A threshold shift is the vacuum step of a blank, which is the same stack with a layer of HfO₂, less this stack's. The learned potential is poor for open 4f shells, so it melted Y in place of Eu, and only the DFT relaxation tells the two apart. There Eu is trivalent, with its 4f electrons held in the core, so their levels are left out of the gap. Our DFT code has no PAW file of Eu, Gd or Yb with 4f in the core, so VASP calculated these cells. The undoped ones are our DFT code's.", "check_against_measurements": "This method missed its check: for six elements, differences between mean shifts were 0.32 V off, where 0.25 was allowed and predicting no change gives 0.44. That supports a large change's direction, and not its size. The other quantities are unchecked. No measured shift was compared for Eu. No measured shift was compared for Pa.", "limits": "There is no silicon channel, gate metal or fixed charge, and the layer was put at the interface by hand. The potentials have no explicit long-range electrostatics. PET-MAD's energies favour large dipoles more than r²SCAN's do, so it probably exaggerates differences between layers. The slab's free faces can set its gap. The melt's height is fixed by an assumed volume for each oxide, which the added thickness mostly repeats.", "note": "This is one small glass. Its step scatters from glass to glass by 0.6 to 1.2 V, depending on the layer, so only the mean of many is a prediction. A state's shares are of its weight inside VASP's PAW spheres, and another division would give other shares.", "zero_of_the_shifts": "The blank only adds HfO₂ to HfO₂, which should shift nothing, yet its vacuum step lies 0.26 ± 0.05 V from that of the stack with no layer, for an unknown cause. So the zero of these shifts is unsure by about that much, and those from the blank were mostly more negative than the measured ones.", "threshold_shift_of_all_cells_V": {"mean": -0.34, "standard_error": 0.055, "cells": 128, "mean_from_the_stack_with_no_layer": -0.075}, "r2SCAN": {"vacuum_step_hafnia_less_silica_eV": -0.96, "slab_gap_eV": 2.519, "highest_filled_state_shares": {"O": 0.96, "Si": 0.01, "Hf": 0.0, "Pa": 0.01, "Eu": 0.03}, "lowest_empty_state_shares": {"O": 0.02, "Si": 0.0, "Hf": 0.01, "Pa": 0.97, "Eu": 0.0}, "threshold_shift_V": -0.307, "largest_force_left_eV_per_angstrom": 0.753, "dopants": {"Eu": {"effective_coordination_number": 5.91, "oxygen_bond_angstrom": 2.347, "share_of_its_oxygens_on_Si": 0.58, "share_of_its_oxygens_on_Hf": 0.33}, "Pa": {"effective_coordination_number": 5.5, "oxygen_bond_angstrom": 2.192, "share_of_its_oxygens_on_Si": 0.25, "share_of_its_oxygens_on_Hf": 0.71}}, "Si_O_Si_bridges": 40, "oxygens_on_one_Si": 18, "O_O_bonds": 0}, "structure_from_the_learned_potentials": {"cell_angstrom": [10.5, 10.5, 30.0], "elements": "O O Si O O O O O O Si Si O Si Si Si O O O Si O O O Si O O O Si Si O O Si O O O Si O Si O O Si O O O O O Si O Si O Si Si O O Si Si Si O O O O O Si O O O O Si Si O O O O Hf O O Hf Hf O O Hf O O O Hf O O O O O O O O O Hf O O O Hf Hf O O Hf O Hf O O Hf O Hf O Hf O O O Hf O Hf Hf O O O O O Hf Hf O Hf Hf Hf Hf O O O O O O Hf O O O O Hf O O Pa O O O O O Eu O Pa Pa O Pa O O O O Pa Eu O O O O O O Pa O", "tags": "01111011100000101111101111100001011011100010001001100011011011101101010121122121111122211211222211222111122221212111122222112112111111221122222211111111111111111111111111", "positions_angstrom": [[4.499, 5.243, 8.303], [1.949, 2.126, 9.807], [5.652, 3.713, 18.797], [3.766, 4.992, 13.379], [2.53, 7.178, 11.038], [5.368, 9.921, 8.133], [1.888, 9.297, 14.563], [8.81, 9.706, 11.335], [0.226, 5.822, 10.266], [0.792, 3.009, 8.954], [7.914, 2.068, 6.679], [8.447, 5.785, 8.813], [2.76, 0.124, 5.939], [0.438, 2.083, 6.169], [9.321, 6.569, 9.976], [2.792, 8.955, 5.526], [6.224, 5.116, 13.207], [9.777, 8.096, 9.638], [1.695, 5.842, 10.95], [8.439, 6.58, 11.362], [0.724, 10.313, 10.266], [0.823, 3.657, 5.784], [4.896, 5.936, 12.595], [4.073, 10.456, 13.717], [0.485, 8.457, 12.109], [7.365, 3.132, 10.942], [2.143, 0.599, 10.349], [3.788, 9.513, 8.327], [1.086, 4.467, 8.235], [6.609, 2.054, 5.674], [2.963, 7.455, 6.356], [4.979, 5.779, 10.979], [4.731, 3.863, 6.049], [4.003, 2.143, 14.69], [4.264, 4.829, 9.863], [4.02, 1.155, 5.521], [2.305, 4.207, 13.316], [2.683, 4.77, 10.191], [9.333, 5.699, 17.81], [8.201, 5.135, 7.356], [9.337, 1.757, 5.926], [6.716, 5.608, 6.787], [9.092, 1.607, 12.111], [8.079, 3.522, 7.384], [2.84, 0.066, 7.558], [6.01, 0.874, 8.549], [6.03, 1.042, 10.133], [5.057, 2.26, 6.207], [9.622, 5.495, 6.586], [8.962, 2.973, 11.297], [5.892, 2.442, 10.954], [3.342, 8.028, 7.834], [1.396, 0.926, 5.479], [5.08, 5.308, 6.774], [1.102, 2.939, 15.868], [8.556, 0.156, 12.616], [7.493, 1.018, 7.87], [2.762, 0.567, 11.877], [10.071, 3.291, 16.307], [1.676, 6.366, 6.373], [4.898, 3.374, 10.107], [3.732, 1.555, 13.025], [9.978, 3.076, 9.984], [4.261, 6.503, 5.976], [3.284, 9.958, 9.824], [1.411, 1.366, 15.387], [0.707, 5.04, 6.723], [10.24, 9.118, 10.857], [0.707, 1.94, 7.751], [9.223, 4.146, 12.42], [5.08, 1.998, 7.82], [4.236, 2.708, 18.709], [9.255, 4.992, 22.982], [2.379, 5.368, 20.723], [7.37, 9.223, 15.876], [4.003, 2.405, 24.088], [7.503, 2.406, 24.09], [6.998, 2.353, 14.947], [5.752, 6.354, 24.463], [2.578, 3.918, 18.792], [7.234, 7.256, 14.242], [2.073, 9.865, 17.108], [8.426, 7.622, 19.488], [8.474, 3.931, 17.319], [0.499, 9.128, 22.706], [9.256, 3.55, 24.512], [4.003, 9.128, 22.703], [7.067, 4.725, 18.914], [0.691, 8.2, 19.591], [4.007, 6.406, 22.504], [6.045, 7.606, 17.725], [9.205, 2.489, 20.795], [7.497, 9.126, 22.705], [9.248, 10.24, 22.989], [7.501, 6.408, 22.504], [9.248, 1.106, 24.462], [3.65, 7.88, 18.996], [5.681, 9.148, 19.226], [5.751, 10.244, 22.992], [7.508, 3.877, 22.696], [2.252, 3.547, 24.505], [0.51, 1.826, 20.472], [6.023, 2.63, 20.124], [3.359, 0.131, 15.651], [9.194, 5.346, 20.83], [0.503, 6.408, 22.503], [5.756, 4.994, 22.981], [5.752, 1.109, 24.468], [0.5, 7.651, 24.092], [8.124, 2.143, 18.342], [4.002, 7.652, 24.092], [9.614, 6.916, 15.033], [9.247, 8.796, 24.517], [5.656, 5.171, 20.962], [7.392, 6.158, 20.375], [2.431, 2.561, 20.418], [4.26, 7.064, 17.068], [0.501, 2.404, 24.086], [2.251, 6.352, 24.459], [4.005, 3.876, 22.694], [2.251, 1.105, 24.459], [0.499, 1.157, 22.503], [4.105, 10.422, 18.946], [7.68, 1.401, 20.276], [7.498, 7.652, 24.093], [9.706, 8.653, 17.236], [9.45, 9.3, 19.195], [2.251, 10.239, 22.987], [4.136, 6.366, 20.415], [4.151, 1.398, 20.349], [0.524, 3.767, 19.343], [9.275, 0.693, 16.451], [5.819, 0.039, 20.822], [4.179, 8.573, 15.849], [4.009, 1.157, 22.505], [2.251, 8.795, 24.515], [2.163, 9.556, 19.078], [4.472, 5.092, 18.759], [7.499, 1.158, 22.506], [0.503, 3.877, 22.692], [5.748, 8.798, 24.521], [2.255, 4.991, 22.981], [9.252, 6.354, 24.46], [5.754, 3.552, 24.507], [0.184, 9.921, 15.518], [4.666, 7.491, 12.979], [4.651, 5.464, 15.956], [2.125, 3.114, 17.101], [2.392, 0.013, 20.853], [9.065, 10.347, 20.855], [2.624, 8.764, 12.44], [7.652, 5.003, 15.74], [5.569, 3.784, 15.1], [0.309, 5.926, 19.515], [9.594, 10.275, 13.831], [8.456, 5.848, 13.348], [7.419, 10.148, 18.709], [7.081, 10.464, 13.181], [1.374, 5.175, 12.424], [0.462, 0.353, 19.066], [8.187, 7.274, 16.455], [5.868, 9.007, 14.129], [1.894, 5.862, 18.162], [6.15, 3.28, 17.229], [5.167, 2.092, 12.364], [1.56, 4.019, 14.73], [5.822, 7.664, 20.518], [5.23, 0.452, 16.488], [7.238, 0.829, 16.575], [2.632, 2.771, 12.695]]}, "structure_after_r2SCAN": {"cell_angstrom": [10.5, 10.5, 30.0], "elements": "O O Si O O O O O O Si Si O Si Si Si O O O Si O O O Si O O O Si Si O O Si O O O Si O Si O O Si O O O O O Si O Si O Si Si O O Si Si Si O O O O O Si O O O O Si Si O O O O Hf O O Hf Hf O O Hf O O O Hf O O O O O O O O O Hf O O O Hf Hf O O Hf O Hf O O Hf O Hf O Hf O O O Hf O Hf Hf O O O O O Hf Hf O Hf Hf Hf Hf O O O O O O Hf O O O O Hf O O Pa O O O O O Eu O Pa Pa O Pa O O O O Pa Eu O O O O O O Pa O", "tags": "01111011100000101111101111100001011011100010001001100011011011101101010121122121111122211211222211222111122221212111122222112112111111221122222211111111111111111111111111", "positions_angstrom": [[4.499, 5.243, 8.303], [1.943, 2.138, 9.806], [6.169, 4.237, 18.543], [4.022, 5.198, 13.303], [2.543, 7.312, 10.77], [5.368, 9.921, 8.133], [2.316, 9.395, 14.388], [8.986, 9.857, 11.62], [0.234, 5.925, 10.246], [0.792, 3.009, 8.954], [7.914, 2.068, 6.679], [8.447, 5.785, 8.813], [2.76, 0.124, 5.939], [0.438, 2.083, 6.169], [9.319, 6.663, 9.92], [2.792, 8.955, 5.526], [6.503, 5.389, 13.098], [9.781, 8.235, 9.699], [1.74, 5.95, 10.864], [8.401, 6.762, 11.261], [0.946, 10.248, 10.639], [0.823, 3.657, 5.784], [5.149, 6.122, 12.486], [4.369, 10.719, 13.674], [0.446, 8.228, 12.229], [7.484, 3.214, 10.828], [2.27, 0.685, 10.422], [3.788, 9.513, 8.327], [1.086, 4.467, 8.235], [6.609, 2.054, 5.674], [2.963, 7.455, 6.356], [5.06, 5.883, 10.886], [4.731, 3.863, 6.049], [4.402, 2.414, 14.671], [4.3, 4.868, 9.856], [4.02, 1.155, 5.521], [2.561, 4.409, 13.253], [2.721, 4.812, 10.195], [9.908, 5.834, 17.48], [8.201, 5.135, 7.356], [9.337, 1.757, 5.926], [6.716, 5.608, 6.787], [9.287, 1.837, 12.118], [8.079, 3.522, 7.384], [2.84, 0.066, 7.558], [6.01, 0.874, 8.549], [6.071, 1.087, 10.136], [5.057, 2.26, 6.207], [9.622, 5.495, 6.586], [9.05, 3.172, 11.278], [6.027, 2.536, 10.89], [3.342, 8.028, 7.834], [1.396, 0.926, 5.479], [5.08, 5.308, 6.774], [1.504, 3.012, 15.77], [8.836, 0.463, 12.8], [7.493, 1.018, 7.87], [3.058, 0.771, 11.84], [10.432, 3.242, 16.147], [1.676, 6.366, 6.373], [4.96, 3.425, 10.099], [4.007, 1.762, 13.011], [10.015, 3.162, 9.951], [4.261, 6.503, 5.976], [3.327, 9.989, 9.837], [1.896, 1.482, 15.258], [0.707, 5.04, 6.723], [10.302, 9.094, 11.024], [0.707, 1.94, 7.751], [9.331, 4.39, 12.316], [5.08, 1.998, 7.82], [4.752, 3.223, 18.442], [9.829, 5.542, 22.612], [2.917, 5.947, 20.327], [8.125, 9.393, 15.775], [4.577, 2.955, 23.717], [8.077, 2.956, 23.719], [7.657, 2.788, 14.966], [6.326, 6.904, 24.092], [3.118, 4.396, 18.5], [7.61, 7.513, 14.15], [2.43, 10.081, 16.915], [8.949, 8.007, 18.867], [8.862, 4.178, 16.966], [1.073, 9.679, 22.336], [9.83, 4.1, 24.141], [4.577, 9.678, 22.333], [7.632, 5.204, 18.561], [1.174, 8.678, 19.374], [4.581, 6.956, 22.134], [6.402, 7.939, 17.42], [9.652, 2.96, 20.242], [8.071, 9.677, 22.334], [9.822, 10.791, 22.619], [8.075, 6.958, 22.134], [9.822, 1.656, 24.092], [4.128, 8.383, 18.804], [6.098, 9.585, 18.753], [6.325, 10.794, 22.622], [8.081, 4.428, 22.326], [2.826, 4.098, 24.135], [1.008, 2.42, 20.139], [6.56, 3.132, 19.823], [3.852, 0.396, 15.629], [9.766, 5.943, 20.477], [1.077, 6.959, 22.132], [6.33, 5.544, 22.61], [6.326, 1.659, 24.098], [1.074, 8.201, 23.722], [8.411, 2.378, 17.865], [4.575, 8.202, 23.722], [10.048, 7.322, 14.856], [9.821, 9.346, 24.146], [6.253, 5.704, 20.602], [7.948, 6.703, 20.02], [2.955, 3.06, 20.117], [4.489, 7.236, 16.902], [1.075, 2.955, 23.716], [2.825, 6.902, 24.088], [4.579, 4.426, 22.324], [2.825, 1.656, 24.089], [1.073, 1.707, 22.133], [4.549, 10.951, 18.489], [8.129, 1.779, 19.894], [8.072, 8.202, 23.723], [10.479, 8.535, 17.068], [9.961, 9.853, 18.707], [2.825, 10.79, 22.617], [4.711, 6.9, 20.126], [4.665, 1.866, 19.995], [1.105, 4.403, 19.106], [9.99, 0.453, 16.835], [6.305, 0.528, 20.423], [4.473, 8.82, 15.744], [4.583, 1.707, 22.135], [2.825, 9.345, 24.145], [2.662, 9.991, 18.892], [5.009, 5.596, 18.48], [8.072, 1.708, 22.136], [1.077, 4.428, 22.322], [6.322, 9.349, 24.151], [2.829, 5.542, 22.61], [9.826, 6.904, 24.09], [6.328, 4.102, 24.137], [0.693, 9.83, 15.418], [4.902, 7.695, 12.812], [5.085, 5.787, 15.719], [2.487, 3.281, 17.03], [3.082, 0.468, 20.563], [9.521, 10.778, 20.442], [2.838, 8.858, 12.241], [8.195, 5.368, 15.442], [5.96, 4.078, 14.886], [0.841, 6.496, 19.122], [9.884, 10.754, 14.044], [8.944, 6.27, 13.235], [7.871, 10.496, 18.366], [7.418, 10.854, 13.511], [1.56, 5.369, 12.407], [1.067, 0.827, 18.939], [8.656, 7.446, 16.452], [6.133, 9.184, 14.176], [2.623, 6.338, 17.687], [6.546, 3.852, 16.952], [5.454, 2.297, 12.374], [1.872, 4.192, 14.688], [6.398, 8.186, 20.12], [5.912, 0.493, 16.117], [7.972, 0.991, 16.123], [2.913, 2.967, 12.656]]}, "run_times": ["melt and quench of 2 cells with the learned potential PET-MAD, 64 runs (170 atoms): 2,748 to 5,863 s each on 4 vCPUs (AMD EPYC, Intel Xeon).", "r²SCAN relaxation in VASP, 128 runs (170 atoms): 1,240 to 6,112 s each on 16 vCPUs (AMD EPYC, Intel Xeon).", "HSE06 single point in VASP, 4 runs (170 atoms): 1,778 to 3,280 s each on 16 vCPUs (AMD EPYC)."]}